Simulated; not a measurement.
{"formula": "LaTi2O5", "space_group": "Pmmn", "property": "surface energy and work function", "of": {"face": "(0 2 1)", "termination": "O, with O at 0.92 Å and Ti at 1.56 Å beneath it as cut"}, "method": {"name": "r²SCAN on a slab", "program": "dft"}, "notes": ["The cut isn't flat, but goes round some atoms.", "The cut breaks 10.5 La–O (2.54 to 2.57 Å) and 3.5 Ti–O (1.98 Å) bonds per nm², for the two new faces together.", "The slab is bare and stoichiometric. A learned potential (PET-OMat) chose its cut and starting positions, from which r²SCAN relaxed it.", "The remaining notes are on the crystal's structure and ground state.", "r²SCAN can choose the wrong magnetic order, or give one to a crystal that really has none."], "caution": "Some of these results are doubtful; see the notes after them.", "values": {"surface_energy_J_per_m2": null, "work_function_eV": null}, "structure": {"origin_choice": 2, "cell": {"a": 3.756, "b": 11.685, "c": 4.913}, "sites": [["La", "2a", 0.25, 0.25, 0.126], ["Ti", "4e", 0.25, 0.5918, 0.4059], ["O", "2b", 0.25, 0.75, 0.5516], ["O", "4e", 0.25, 0.0808, 0.4601], ["O", "4e", 0.25, 0.625, 0.0566]], "relaxed_in": "r²SCAN", "starting_structure": "a calculated one from the Alexandria database", "slab": {"atoms": 96, "thickness_A": 11.3, "surface_cell": {"a": 7.51, "b": 15.27, "gamma": 90.2}}}, "ground_state": {"method": "r²SCAN", "program": "dft", "energy_above_hull_meV_per_atom": 62, "magnetic_order": "antiferromagnetic"}, "notes_on_the_results": {"notes": ["Those differ slightly, which adds to the error of any difference between the runs, and can by itself fail a check.", "More than 3.5 Å below the face, neighbouring atoms move 0.8 Å against each other as the slab relaxes, so it may no longer be a piece of this crystal. So its figures are unreliable, and none is given as a value.", "In r²SCAN+U (U = 1.4 eV on Ti) the crystal is a metal. Here it's relaxed and cut without the U, which our slabs keep only for closed shells, or for magnets with a clear gap. The slab's d or f electrons may still have settled in other orbitals than the crystal's, which isn't checked directly.", "The remaining notes are on the crystal's structure and ground state.", "The crystal lies 62 meV per atom above another structure of this formula, one built by analogy with a form of LaMn₂O₅, in space group Pbam.", "In its magnetic order, a distortion strains the crystal by up to 0.2% and shifts atoms by up to 0.03 Å, which is averaged out in the structure that is given.", "In r²SCAN, a gap as narrow as this crystal's is often half the real one, or less."], "on_the_method": {"known_error": "None applies, since it gives no value."}}, "run_times": {"this_property": ["The learned potential PET-OMat, first guess at the structure, which DFT may not use (32 atoms): 15 s on 4 vCPUs (AMD EPYC).", "The learned potential PET-OMat, screening and relaxations of candidate slabs, 4 runs: from 3.7 min (at most 96 atoms, 1 face) to 7.2 min (at most 172 atoms, 4 faces) on 16 vCPUs (AMD EPYC), summing to 20 min.", "r²SCAN relaxation in a fixed cell, 2 runs (spin-polarised, cell with vacuum): 4.7 min (32 atoms, 36 k-points, 17 steps) and 24 min (96 atoms, 15 k-points, 27 steps) on 16 vCPUs (AMD EPYC).", "r²SCAN single point, 6 runs (spin-polarised): from 86 s (32 atoms, 486 k-points) to 12 min (96 atoms, 32 k-points, cell with vacuum) on 16 vCPUs (AMD EPYC), summing to 28 min.", "r²SCAN single point with band energies (32 atoms, 81 k-points, bands at 20 k-points, spin-polarised, cell with vacuum): 2.2 min on 16 vCPUs (AMD EPYC).", "r²SCAN relaxation in a fixed cell, with its SCF unconverged (96 atoms, 15 k-points, spin-polarised, cell with vacuum): 52 min on 16 vCPUs (AMD EPYC).", "r²SCAN relaxation in a fixed cell (96 atoms, 15 k-points, spin-polarised, cell with vacuum, 12 steps): 3.6 h on 32 vCPUs (AMD EPYC).", "Together these used 151 vCPU-hours.", "These runs were for 3 cuts of its faces together."]}}